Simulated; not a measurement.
{"formula": "Ni6Si2B", "space_group": "P-62m", "property": "Bader charges", "method": {"name": "r²SCAN, with Bader's analysis of the density", "program": "our DFT code", "known_error": "In our tests on over 100 crystals, our DFT code's and VASP's mean charges of an element differed by 0.01 e in the median, and by about 0.3 e at most, in perchlorates, where our DFT code's match a calculation with all the electrons."}, "notes": ["Sites are numbered by element in the order of the structure's list, and are given only where an element's atoms differ by 0.05 e or more.", "A Bader charge is not an oxidation state: in a salt it's usually smaller, and in an alloy it also counts how the atoms share the space.", "Our own script averages the atoms' charges, and gives any maximum of the density on a bond between two like atoms of a non-metal or metalloid to those atoms.", "Electrons between the atoms, as in an electride, count as an atom's unless the density has a maximum there."], "structure": {"cell": {"a": 6.065, "c": 2.826}, "sites": [["Ni", "3f", 0.2451, 0, 0], ["Ni", "3g", 0.6106, 0, 0.5], ["Si", "2c", "1/3", "2/3", 0], ["B", "1b", 0, 0, 0.5]], "relaxed_in": "r²SCAN", "starting_structure": "a measured one from the Crystallography Open Database"}, "values": {"mean_charges_e": {"Ni": -0.11, "Si": 0.45, "B": -0.24}, "charges_of_unlike_sites_e": {"Ni1": -0.08, "Ni2": -0.14}, "mean_basin_volumes_Å3": {"Ni": 10.3, "Si": 10.4, "B": 7.2}}, "ground_state": {"method": "r²SCAN", "program": "our DFT code", "energy_above_hull_meV_per_atom": 0, "magnetic_order": "none"}, "run_times": {"this_property": ["Our DFT code, r²SCAN single point with Bader charges (9 atoms, 1,088 k-points): 23 s on 4 vCPUs (AMD EPYC)."]}}